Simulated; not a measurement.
{"formula": "Cs2Ge2S5", "space_group": "C2/c", "property": "band gap", "method": {"name": "HSE06, without phonons or spin–orbit coupling, but for the values that name the coupling", "program": "dft", "known_error": "In our tests on 150 semiconductors to which it gave 1 to 4 eV, HSE06 missed the measured gap by 0.3 eV on average, and was up to about 1 eV too narrow in ionic ones."}, "notes": ["HSE06's band edges were sought on its k-mesh, at points where the ground state's bands lie at or near their edges, and where its own levels pointed to a narrower gap. So a place that symmetry doesn't fix is usually taken from those bands, and is only rough.", "Coordinates of k are in the reciprocal axes of the conventional cell."], "structure": {"cell": {"a": 15.642, "b": 15.832, "c": 9.477, "beta": 107.64}, "sites": [["Cs", "8f", 0.1349, 0.0695, 0.1443], ["Cs", "8f", 0.1524, 0.3635, 0.376], ["Ge", "8f", 0.0648, 0.2044, 0.6227], ["Ge", "8f", 0.1069, 0.3693, 0.9009], ["S", "4e", 0, 0.5488, 0.25], ["S", "4e", 0, 0.8817, 0.25], ["S", "8f", 0.0438, 0.2832, 0.0298], ["S", "8f", 0.1149, 0.1307, 0.4778], ["S", "8f", 0.1721, 0.2858, 0.7687], ["S", "8f", 0.2065, 0.443, 0.0524]], "relaxed_in": "r²SCAN+rVV10", "starting_structure": "a measured one from the Crystallography Open Database"}, "values": {"band_gap_eV": 3.68, "gap_type": "indirect, but nearly direct", "valence_top_at": "near k = (0.12, 0, −0.29)", "conduction_bottom_at": "Γ", "least_direct_gap_eV": 3.69, "least_direct_gap_at": "Γ", "band_gap_with_spin_orbit_eV": 3.68}, "ground_state": {"method": "r²SCAN+rVV10", "program": "dft", "energy_above_hull_meV_per_atom": 0, "band_gap_eV": 2.96, "magnetic_order": "none"}, "notes_on_the_results": {"notes": ["At their nearest, the two edges' k-points lie 0.19 Å⁻¹ apart.", "Spin–orbit coupling doesn't change the gap in r²SCAN on this structure, and so is taken not to change HSE06's."]}, "run_times": {"this_property": ["HSE06 single point with band energies (36 atoms, 9 k-points, bands at 6 k-points): 56 s on 32 vCPUs (AMD EPYC).", "r²SCAN single point, 2 runs (36 atoms): 9 s (12 k-points) and 17 s (36 k-points) on 16 vCPUs (AMD EPYC).", "r²SCAN single point with band energies, 2 runs (36 atoms, 12 k-points): 19 s (bands at 21 k-points) and 28 s (bands at 30 k-points) on 16 vCPUs (AMD EPYC).", "r²SCAN+SOC single point with band energies (36 atoms, 12 k-points, with a search for the band edges over many further k-points): 49 s on 16 vCPUs (AMD EPYC).", "Together these used 62 vCPU-minutes.", "Of these, the runs added for a study of the band edges with spin–orbit coupling (methods run: r²SCAN, r²SCAN+SOC) used 33 vCPU-minutes.", "A calculation may also rest on runs that weren't added for it."]}}